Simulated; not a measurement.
{"formula": "Gd6CrSi2S14", "space_group": "P1", "property": "relaxed structure and formation energy", "method": {"name": "r²SCAN", "program": "dft", "known_error": "On compounds other than oxides and halides in our tests, it missed measured formation enthalpies by 0.06 eV per atom and volumes by 1.6% on average. Its competing phases and elements may have used any of our builds. Put on one zero, their energies agreed within 0.13 meV per atom in nine of ten, but about one magnetic run in fifty ended in another state."}, "notes": ["A learned potential took the relaxation's first steps, and DFT finished it. No distortion of lower symmetry was looked for, except any that an order of spins or orbitals brings, so the crystal may be unstable against one.", "The hull is built from a list of measured and predicted phases of these elements, in the same method. Most of those were relaxed by a learned potential and then loosely by DFT, which in a few left the potential's cell as it was.", "In our tests the cohesive energies of 22 transition metals missed by 0.4 eV per atom on average, and a compound carries its elements' errors in proportion.", "A label such as Gd1 counts that element's sites, in the structure's order.", "Its gap is called direct or indirect in the zone of the magnetic cell, which is twice as large as the crystal's primitive cell and folds its bands.", "r²SCAN can choose the wrong magnetic order, or give one to a crystal that really has none."], "caution": "Some of these results are doubtful; see the notes after them.", "structure": {"cell": {"a": 5.679, "b": 9.876, "c": 9.969, "alpha": 119.41, "beta": 90.36, "gamma": 90.02}, "sites": [["Gd", "1a", 0, 0, 0], ["Gd", "1a", 0.0018, 0.5193, 0.1018], ["Gd", "1a", 0.0045, 0.41, 0.5095], ["Gd", "1a", 0.5039, 0.2888, 0.7445], ["Gd", "1a", 0.5055, 0.8745, 0.2325], ["Gd", "1a", 0.5072, 0.7675, 0.6424], ["Cr", "1a", 0.23, 0.6428, 0.8695], ["Si", "1a", 0.0946, 0.9754, 0.5389], ["Si", "1a", 0.5874, 0.3118, 0.2038], ["S", "1a", 0.2189, 0.3091, 0.2021], ["S", "1a", 0.2398, 0.1219, 0.4591], ["S", "1a", 0.2399, 0.7502, 0.3965], ["S", "1a", 0.2409, 0.0559, 0.7627], ["S", "1a", 0.4628, 0.8838, 0.9602], ["S", "1a", 0.4636, 0.5569, 0.0249], ["S", "1a", 0.4798, 0.4786, 0.6141], ["S", "1a", 0.7258, 0.978, 0.5417], ["S", "1a", 0.7321, 0.2314, 0.98], ["S", "1a", 0.7346, 0.1636, 0.2811], ["S", "1a", 0.735, 0.5372, 0.3465], ["S", "1a", 0.98, 0.8091, 0.1286], ["S", "1a", 0.9964, 0.7269, 0.7141], ["S", "1a", 0.9986, 0.4016, 0.786]], "relaxed_in": "r²SCAN", "before_relaxation": {"source": "a guess, made by putting other elements into another crystal's structure, and relaxing or resizing it with learned potentials", "space_group": "P3", "cell": {"a": 9.982, "c": 5.648}, "sites": [["Gd", "3d", 0.1242, 0.3571, 0], ["Gd", "3d", 0.356, 0.2314, 0.4975], ["Cr", "1a", 0, 0, 0.7661], ["Si", "1b", "1/3", "2/3", 0.4154], ["Si", "1c", "2/3", "1/3", 0.9094], ["S", "1b", "1/3", "2/3", 0.7851], ["S", "1c", "2/3", "1/3", 0.2797], ["S", "3d", 0.0866, 0.2445, 0.5276], ["S", "3d", 0.1092, 0.5882, 0.2683], ["S", "3d", 0.2446, 0.1605, 0.0034], ["S", "3d", 0.522, 0.109, 0.7635]]}}, "values": {"formation_energy_eV_per_atom": -1.849, "energy_above_hull_meV_per_atom": 0, "cohesive_energy_eV_per_atom": 5.25, "band_gap_eV": 0.55, "gap_is_direct": false, "least_direct_gap_eV": 0.59, "density_g_per_cm3": 5.12, "volume_Å3_per_atom": 21.18, "magnetic_order": "antiferromagnetic", "kind_of_order_is_decided_in_this_method": true, "net_moment_μB_per_formula_unit": 0.0, "dimensions_of_bonding": 3, "is_polar": true, "nearest_neighbours_Å": {"Si–S": 2.09, "Cr–S": 2.47, "Gd–S": 2.73}, "neighbours": {"Gd1, Gd2 and Gd3": "8 S at 2.74 to 3.21 Å and 1 Cr at 3.37 to 3.41 Å", "Gd4, Gd5 and Gd6": "8 S at 2.73 to 3.11 Å", "Cr": "6 S at 2.47 to 2.70 Å and 6 Gd at 3.37 to 3.55 Å [CrS₆ octahedron, angles 85 to 95°]", "Si1 and Si2": "4 S at 2.09 to 2.14 Å [SiS₄ tetrahedron, angles 105 to 114°]", "S1, S2, S3, S4, S8, S9, S10 and S11": "1 Si at 2.09 to 2.14 Å and 3 Gd at 2.81 to 3.02 Å", "S5 and S6": "1 Cr at 2.47 to 2.48 Å and 4 Gd (3 at 2.76 to 2.82 and 1 at 3.21 Å)", "S7, S12, S13 and S14": "1 Cr at 2.47 to 2.70 Å and 4 Gd at 2.73 to 3.13 Å"}, "shortest_distances_of_other_pairs_Å": {"Gd–Si": 3.58}, "lowest_mixture_of_other_formulas": [{"formula": "Gd4Si3S12", "space_group": "P2_1/c", "share_of_atoms": 0.482, "formation_energy_eV_per_atom": -1.624, "structure_is_from": "the Materials Project"}, {"formula": "Gd3CrS6", "space_group": "Pnnm", "share_of_atoms": 0.435, "formation_energy_eV_per_atom": -2.036, "structure_is_by_analogy": true}, {"formula": "Gd2S3", "space_group": "Pnma", "share_of_atoms": 0.072, "formation_energy_eV_per_atom": -2.356, "structure_is_from": "the Materials Project"}, {"formula": "Si", "share_of_atoms": 0.011}], "energy_above_that_mixture_meV_per_atom": -10}, "notes_on_the_results": {"notes": ["The crystal's relaxation began in space group P3 with 23 atoms in the primitive cell, and didn't keep that symmetry.", "Through its 8 S, each Gd shares faces with 2 Gd and 1 Cr, edges with 4 Gd and 1 Si, and corners with 6 Gd, 1 Cr and 2 Si. Through its 6 S, Cr shares faces with 6 Gd, and corners with 6 Gd. Through its 4 S, each Si shares edges with 3 Gd, and corners with 6 Gd.", "The formation energy is relative to ferromagnetic hcp Gd, antiferromagnetic bcc Cr, diamond Si and orthorhombic S₈.", "Another structure of this formula, one built by analogy with a form of La₆CrSi₂S₁₄, in space group P3, lies 1 meV per atom above the crystal, which counts as a tie, and has nearly the same volume.", "Without a U, the gap in r²SCAN of a compound with moments on an open d shell can be several times too narrow."]}, "run_times": {"relaxation_and_ground_state": ["The learned potential PET-OMat, first guess at the structure, which DFT may not use (23 atoms): 10 s on 4 vCPUs (AMD EPYC).", "r²SCAN single point (23 atoms, 24 k-points, spin-polarised): 48 s on 4 vCPUs (Intel Xeon).", "r²SCAN single point, 41 runs (spin-polarised): from 16 s (23 atoms, 112 k-points, light settings) to 3.9 min (46 atoms, 64 k-points) on 16 vCPUs, summing to 72 min.", "r²SCAN relaxation, 4 runs (spin-polarised): from 98 s (23 atoms, 112 k-points, 6 steps) to 11 min (46 atoms, 3×3×3 k-mesh, 12 steps) on 16 vCPUs (Intel Xeon), summing to 19 min.", "r²SCAN single point with band energies, 2 runs (46 atoms, 64 k-points, spin-polarised): 4.7 min (bands at 104 k-points) and 5.3 min (bands at 54 k-points) on 16 vCPUs.", "Together these used 27 vCPU-hours."]}}